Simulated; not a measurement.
{"formula": "Hf3Co2IrGa3", "space_group": "P-62m", "property": "magnetic moments under pressure", "method": {"name": "r²SCAN, from cells of slightly less and more volume with the shape and atoms relaxed, at 0 K", "program": "dft", "known_error": "In our tests of r²SCAN on three strongly magnetic metals, the net moment's fall with pressure was within 12% of the measured one in two of them, but three times too small in YFe₂, and in 29 crystals whose d ln m/d ln V was 1 or more, another meta-GGA found no magnetic order in half, and typically differed by a factor of two in the rest."}, "notes": ["The values leave out spin–orbit coupling.", "The remaining notes are on the crystal's structure and ground state.", "r²SCAN puts the magnetic metals Cr, Fe and Co too low in energy beside many of their compounds, so one that has been made can seem unstable, most of all where that element is among its competing phases.", "r²SCAN can give a metal moments that are too large, or that the real one lacks, and can choose the wrong order."], "caution": "Some of these results are doubtful; see the notes after them.", "values": {"log_moment_slope_with_log_volume": 2.96, "hydrostatic_bulk_modulus_GPa": 159}, "structure": {"cell": {"a": 7.07, "c": 3.265}, "sites": [["Hf", "3f", 0.3966, 0, 0], ["Co", "2d", "1/3", "2/3", 0.5], ["Ir", "1a", 0, 0, 0], ["Ga", "3g", 0.7187, 0, 0.5]], "relaxed_in": "r²SCAN", "starting_structure": "a calculated one from the Open Quantum Materials Database"}, "ground_state": {"method": "r²SCAN", "program": "dft", "energy_above_hull_meV_per_atom": 36, "magnetic_order": "ferrimagnetic"}, "notes_on_the_results": {"notes": ["With 2% less and more volume (steps of 0.02 in ln V), and the shape and atoms relaxed, in the same magnetic order, the pressure changes by +3.31 and −3.07 GPa, which is a bulk modulus of 159 GPa. Each 1% of volume changes a by 0.20% and c by 0.60%.", "The integral of the spin density's size, which is 0.31 μB per atom, changes by −5.99% when squeezed and by +5.85% when stretched, so d ln m/d ln V is 2.96. The net moment changes by −0.014 and +0.013 μB per formula unit.", "Its elastic constants didn't settle whether the structure is mechanically stable, and these results are for it with its symmetry kept."]}, "run_times": {"this_property": ["r²SCAN relaxation in a fixed cell, 7 runs (9 atoms, 735 k-points, spin-polarised): from 15 s (1 step) to 1.9 min (4 steps) on 16 vCPUs, summing to 7.0 min."]}}